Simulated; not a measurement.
{"formula": "Ag(C6H4N2)2(NO3)", "space_group": "C2", "property": "refractive index and optical absorption", "method": {"name": "r²SCAN+rVV10 by independent particles, moved to HSE06's gap, without excitons, local fields, phonons or spin–orbit coupling", "program": "dft", "known_error": "In our tests on 54 crystals with direct gaps over 1.2 eV, it missed the refractive index measured below the gap by 3% on average, while Abbe numbers were about a quarter too high, and absorption near the edge was often only half the measured."}, "notes": ["Local fields would lower the index and the absorption most for light polarised perpendicular to its chains.", "The onsets share the error of HSE06's gap. In our tests on 80 compounds of Cu or Ag, HSE06 missed the measured gap by 0.35 eV on average, and was usually too narrow.", "Coordinates of k are in the reciprocal axes of the conventional cell.", "The remaining notes are on the crystal's structure and ground state.", "r²SCAN+rVV10 puts Cu's and Ag's filled d levels too high, so such a compound's gap is typically 0.6 to 1.1 eV too narrow, and can close."], "values": {"refractive_index_at_long_wavelengths": 1.8, "electronic_permittivity": 3.25, "refractive_index_at_589_nm": 1.85, "refractive_index_at_589_nm_by_polarisation": {"at 22° from c": 1.57, "along b": 1.96, "at 18° from a": 1.99}, "birefringence_at_long_wavelengths": 0.378, "birefringence_at_589_nm": 0.415, "abbe_number": 24, "onset_of_direct_absorption_at_1_per_μm_eV": 3.79, "onset_above_band_gap_eV": 0.67, "onset_of_direct_absorption_at_10_per_μm_eV": 5.15, "direct_absorption_at_589_nm_per_μm": 0, "efficiency_of_an_ideal_solar_cell_0.5_μm_thick_by_direct_absorption_percent": 1.2}, "structure": {"cell": {"a": 27.087, "b": 6.385, "c": 3.535, "beta": 94.25}, "sites": [["Ag", "2a", 0, -0.0046, 0], ["C", "4c", 0.096, 0.2566, 0.0374], ["C", "4c", 0.1107, 0.9201, 0.8397], ["C", "4c", 0.1449, 0.3141, 0.0059], ["C", "4c", 0.1604, 0.9677, 0.7965], ["C", "4c", 0.178, 0.1696, 0.88], ["C", "4c", 0.1917, 0.8086, 0.667], ["O", "2b", 0, 0.3635, 0.5], ["O", "4c", 0.0347, 0.6582, 0.3624], ["N", "2b", 0, 0.559, 0.5], ["N", "4c", 0.0792, 0.0626, 0.9554], ["N", "4c", 0.2159, 0.6745, 0.5613], ["H", "4c", 0.0691, 0.3664, 0.1348], ["H", "4c", 0.0957, 0.7659, 0.7727], ["H", "4c", 0.1571, 0.4707, 0.0823], ["H", "4c", 0.2162, 0.2091, 0.8445]], "relaxed_in": "r²SCAN+rVV10", "starting_structure": "a measured one from the Crystallography Open Database"}, "ground_state": {"method": "r²SCAN+rVV10", "program": "dft", "energy_above_hull_meV_per_atom": 428, "magnetic_order": "none"}, "notes_on_the_results": {"notes": ["Every transition is moved up by 1.25 eV, which makes the least direct gap 3.12 eV, as in HSE06. That is also its band gap.", "The transition across r²SCAN+rVV10's least direct gap, at the zone-boundary point k = (1, 0, −0.5), is weak: its Kane energy 2|p|²/m is 0.02 eV, as a mean over polarisations. The first transition at that point whose mean Kane energy is 1 eV or more lies 2.50 eV higher.", "Direct absorption that is under 1 per μm, but can still matter in a thick piece, begins at the least direct gap of 3.12 eV.", "Some polarisation reaches 1 per μm at 3.22 eV, and each has done so by 3.84 eV. But they don't all reach it at once until 4.67 eV.", "Up to 10 eV, the mean ε₂, smoothed by 0.1 eV, has peaks of 8.6 at 5.7 eV, 4.9 at 6.3 eV, 3.4 at 6.9 eV and 2.1 at 9.8 eV.", "Sunlight (AM1.5G) offers 1.3 mA/cm² above the band gap of 3.12 eV, of which a film 500 nm thick on a mirror, with no reflection at its front, absorbs 0.5. With only the radiative loss of a perfect absorber with that gap, a film's efficiency would be 1.2%.", "The remaining notes are on the crystal's structure and ground state.", "Its volume ends 8% smaller than in the measured structure from which it began. The calculation leaves out thermal and zero-point expansion."]}, "run_times": {"this_property": ["HSE06 single point with band energies (29 atoms, 49 k-points, bands at 5 k-points): 32 s on 16 vCPUs (AMD EPYC).", "r²SCAN+rVV10 single point with independent-particle optics (29 atoms, 56 k-points, 28-point k-mesh for the optics, 132 bands, k·p interpolation between the k-points): 25 s on 16 vCPUs (AMD EPYC).", "r²SCAN+rVV10 single point with independent-particle optics (29 atoms, 56 k-points, 1 k-point for the optics, 39 empty bands): 24 s on 16 vCPUs (AMD EPYC).", "Together these used 22 vCPU-minutes."]}}